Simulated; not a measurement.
{"formula": "Na2NiOsO6", "space_group": "P2_1/c", "property": "magnetic ground state among collinear orders", "method": {"name": "r²SCAN+U (U = 2.4 eV on Ni)", "program": "dft", "known_error": "On oxides and halides with a U in our tests, it told rightly whether a magnet has a net moment or is an antiferromagnet in 158 of 184, missed measured ordered moments by 0.3 μB on average, and gave an order to 10 of 11 that really have none. Its competing phases and elements may have used any of our builds. Put on one zero, their energies agreed within 0.13 meV per atom in nine of ten, but about one magnetic run in fifty ended in another state."}, "notes": ["The moments are spins alone, and a site's is that within a sphere whose radius is about 0.4 of its atom's shortest bond.", "A label such as O2 counts that element's sites, in the structure's order.", "The values with spin–orbit coupling rest on a further run, with no atom moved and the spins started along c. All the others leave it out.", "In our tests on oxides of divalent Mn or Ni, the gap in r²SCAN with a U was mostly too narrow, by up to 1.8 eV.", "With spin–orbit coupling a gap in r²SCAN+U is usually too narrow, so it needn't be nearer the real one than the gap without."], "caution": "Some of these results are doubtful; see the notes after them.", "structure": {"cell": {"a": 5.304, "b": 5.389, "c": 9.231, "beta": 125.03}, "sites": [["Na", "4e", 0.2405, 0.0409, 0.7493], ["Ni", "2a", 0, 0, 0], ["Os", "2d", 0.5, 0, 0.5], ["O", "4e", 0.1817, 0.1962, 0.4621], ["O", "4e", 0.2671, 0.72, 0.46], ["O", "4e", 0.3385, 0.0163, 0.2621]], "relaxed_in": "r²SCAN+U (U = 2.4 eV on Ni)", "starting_structure": "a calculated one from the Open Quantum Materials Database"}, "values": {"magnetic_order": "antiferromagnetic", "kind_of_order_is_decided_in_this_method": true, "net_moment_μB_per_formula_unit": 0.0, "site_moments_μB": {"Ni": [1.68, -1.68], "O2": [0.03, -0.03]}, "with_spin_orbit": {"sizes_of_spin_moments_μB": {"Ni": 1.68}}, "without_it_on_the_same_k_points": {"sizes_of_spin_moments_μB": {"Ni": 1.68}}, "list_of_orders": [{"order": "the ground state's order (spins opposed in all of the Ni–Ni pairs at 5.31 Å, half at 5.35 Å and none at 5.39 Å)", "energy_meV_per_magnetic_atom": -33}, {"order": "spins opposed in none of the Ni–Ni pairs at 5.31 Å, half at 5.35 Å and all at 5.39 Å", "energy_meV_per_magnetic_atom": -22}, {"order": "spins opposed in none of the Ni–Ni pairs at 5.31 Å, half at 5.35 Å and none at 5.39 Å", "energy_meV_per_magnetic_atom": -12.3}, {"order": "spins opposed in all of the Ni–Ni pairs at 5.31 Å, half at 5.35 Å and all at 5.39 Å", "energy_meV_per_magnetic_atom": -5.0}, {"order": "parallel spins", "energy_meV_per_magnetic_atom": 0}]}, "ground_state": {"method": "r²SCAN+U", "program": "dft", "energy_above_hull_meV_per_atom": 8}, "notes_on_the_results": {"notes": ["By their coarse meshes of k-points, the list's energies can be several meV off.", "Spins are opposed in all of the Ni–Ni pairs at 5.30 Å and in half at 5.35 Å. The spins form alternating (1 0 −2) layers, 4.3 Å apart.", "This is the lowest state found from nine collinear starts. The list's distances and energies, per Ni, are from rougher runs with fewer k-points, on the structure relaxed from parallel spins. With the two compared states relaxed and with the full k-points, this state lies 33 meV per Ni below parallel spins. The list leaves out further states, from −23 up.", "The ground state's band edges weren't searched for again with spin–orbit coupling, so its gap with that may be too wide."]}}